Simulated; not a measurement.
{"formula": "TaVMo2", "space_group": "Pmma", "property": "electric field gradients and quadrupole couplings", "method": {"name": "r²SCAN", "program": "dft", "known_error": "In our tests on 74 crystals, 83 quadrupole couplings of various elements lay typically 10% from the measured ones, and within 25% four times in five, though small ones can be far off."}, "notes": ["Spin–orbit coupling is left out, which can move the gradients at and beside Ta. In our tests it moved some heavy elements' by next to nothing, and Bi's in Bi₂Se₃ by over half."], "caution": "Some of these results are doubtful; see the notes after them.", "values": {"sites": null}, "structure": {"cell": {"a": 4.48, "b": 3.151, "c": 8.793}, "sites": [["Ta", "2e", 0.25, 0, 0.1295], ["V", "2e", 0.25, 0, 0.6204], ["Mo", "2f", 0.25, 0.5, 0.3856], ["Mo", "2f", 0.25, 0.5, 0.8659]], "relaxed_in": "r²SCAN", "starting_structure": "a calculated one from the Alexandria database"}, "ground_state": {"method": "r²SCAN", "program": "dft", "energy_above_hull_meV_per_atom": 38, "magnetic_order": "none"}, "notes_on_the_results": {"notes": ["The gradients are for atoms at rest. Vzz is the tensor's principal value of largest size, in 10²¹ V/m², and η its asymmetry. C_Q is the size of eQVzz/h, for ⁵¹V, which has spin 7/2 and Q = −52 mb (Stone, IAEA, INDC(NDS)-0833, 2021). A site's number counts its element's sites in the structure's order. None is given as a value, since a gradient at V didn't settle.", "The gradient at V didn't settle, since its Vzz of about −0.11 changes by 0.07 on a coarser mesh of k-points.", "Vzz at other sites: Ta −1.29, Mo1 −2.14, Mo2 +1.22. Vzz at Ta is unsure, since it changes much with the k-points.", "At another element's site that isn't called unsure, a coarser mesh of k-points may change the gradient by up to a quarter, or by 0.04 × 10²¹ V/m² where it is small."]}, "run_times": {"this_property": ["r²SCAN single point with electric field gradients, 2 runs (8 atoms): 15 s (1,400 k-points) and 28 s (3,192 k-points) on 16 vCPUs."]}}